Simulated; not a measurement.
{"formula": "Bi3O4Br", "space_group": "Pnna", "property": "infrared spectrum", "method": {"name": "r²SCAN, from the harmonic vibrations at Γ and the Born charges", "program": "dft", "known_error": "In our tests of r²SCAN on 200 measured infrared and Raman lines of 41 crystals, half of the frequencies were within 1.6% and nine in ten within 7%, soft ones worst, but no intensity was compared with a measurement."}, "notes": ["By symmetry, the optical modes are 11Ag + 12B1g + 13B2g + 12B3g, seen in Raman spectra alone; 11B1u + 12B2u + 11B3u, seen in infrared spectra alone; and 11Au, seen in neither.", "Only a few kinds of bond are examined in naming a mode's motion, so it may also stretch others.", "The lines are at their harmonic, transverse frequencies. Stability away from Γ wasn't calculated. Intensities are areas, averaged over directions and for a mole of the formula as it's written. A relative one has the largest as 100, and is null where symmetry forbids the line. Brackets give the direction of the field that is absorbed. Only the main shares of the kinetic energy are given.", "The values leave out spin–orbit coupling.", "The remaining notes are on the crystal's structure and ground state.", "With spin–orbit coupling a gap in r²SCAN is usually too narrow, so it needn't be nearer the real one than the gap without."], "caution": "Some of these results are doubtful; see the notes after them.", "values": {"infrared_active_lines": 34, "strongest_line_cm-1": 527, "its_intensity_km_per_mol": 1211, "total_intensity_km_per_mol": 6909, "highest_polar_longitudinal_frequency_cm-1": 630, "lines": [{"frequency_cm-1": 17, "symmetry": "B2u (∥ b)", "relative_intensity": 0, "raman_active": false, "kinetic_energy": "Bi 90%"}, {"frequency_cm-1": 22, "symmetry": "Au", "relative_intensity": null, "raman_active": false, "kinetic_energy": "Bi 91%"}, {"frequency_cm-1": 32, "symmetry": "B3u (∥ a)", "relative_intensity": 0, "raman_active": false, "kinetic_energy": "Bi 80%, O 16%"}, {"frequency_cm-1": 35, "symmetry": "Ag", "relative_intensity": null, "raman_active": true, "kinetic_energy": "Bi 61%, Br 32%"}, {"frequency_cm-1": 39, "symmetry": "B2g", "relative_intensity": null, "raman_active": true, "kinetic_energy": "Bi 58%, Br 35%"}, {"frequency_cm-1": 40, "symmetry": "B3u (∥ a)", "relative_intensity": 3, "raman_active": false, "kinetic_energy": "Bi 79%"}, {"frequency_cm-1": 42, "symmetry": "B2u (∥ b)", "relative_intensity": 1, "raman_active": false, "kinetic_energy": "Bi 70%, Br 16%"}, {"frequency_cm-1": 46, "symmetry": "B1g", "relative_intensity": null, "raman_active": true, "kinetic_energy": "Bi 83%"}, {"frequency_cm-1": 47, "symmetry": "B1u (∥ c)", "relative_intensity": 0, "raman_active": false, "kinetic_energy": "Br 91%"}, {"frequency_cm-1": 47, "symmetry": "B3g", "relative_intensity": null, "raman_active": true, "kinetic_energy": "Bi 87%"}, {"frequency_cm-1": 48, "symmetry": "B2g", "relative_intensity": null, "raman_active": true, "kinetic_energy": "Br 68%, Bi 25%"}, {"frequency_cm-1": 57, "symmetry": "B2u (∥ b)", "relative_intensity": 6, "raman_active": false, "kinetic_energy": "Br 58%, Bi 35%"}, {"frequency_cm-1": 58, "symmetry": "B1g", "relative_intensity": null, "raman_active": true, "kinetic_energy": "Bi 48%, Br 43%"}, {"frequency_cm-1": 70, "symmetry": "B2g", "relative_intensity": null, "raman_active": true, "kinetic_energy": "Bi 91%"}, {"frequency_cm-1": 71, "symmetry": "B3u (∥ a)", "relative_intensity": 2, "raman_active": false, "kinetic_energy": "Br 71%, Bi 27%"}, {"frequency_cm-1": 71, "symmetry": "Ag", "relative_intensity": null, "raman_active": true, "kinetic_energy": "Br 67%, Bi 31%"}, {"frequency_cm-1": 72, "symmetry": "B3g", "relative_intensity": null, "raman_active": true, "kinetic_energy": "Bi 96%"}, {"frequency_cm-1": 76, "symmetry": "B1u (∥ c)", "relative_intensity": 9, "raman_active": false, "kinetic_energy": "Br 69%, Bi 29%"}, {"frequency_cm-1": 79, "symmetry": "B2g", "relative_intensity": null, "raman_active": true, "kinetic_energy": "Bi 71%, Br 21%"}, {"frequency_cm-1": 80, "symmetry": "B1g", "relative_intensity": null, "raman_active": true, "kinetic_energy": "Br 51%, Bi 41%"}, {"frequency_cm-1": 80, "symmetry": "B2u (∥ b)", "relative_intensity": 2, "raman_active": false, "kinetic_energy": "Br 58%, O 24%, Bi 18%"}, {"frequency_cm-1": 80, "symmetry": "B3g", "relative_intensity": null, "raman_active": true, "kinetic_energy": "Bi 61%, Br 28%"}, {"frequency_cm-1": 81, "symmetry": "Au", "relative_intensity": null, "raman_active": false, "kinetic_energy": "Br 57%, Bi 40%"}, {"frequency_cm-1": 82, "symmetry": "Ag", "relative_intensity": null, "raman_active": true, "kinetic_energy": "Bi 86%"}, {"frequency_cm-1": 83, "symmetry": "B2g", "relative_intensity": null, "raman_active": true, "kinetic_energy": "Br 67%, Bi 28%"}, {"frequency_cm-1": 86, "symmetry": "B3g", "relative_intensity": null, "raman_active": true, "kinetic_energy": "Br 68%, Bi 27%"}, {"frequency_cm-1": 87, "symmetry": "B1u (∥ c)", "relative_intensity": 0, "raman_active": false, "kinetic_energy": "Bi 85%"}, {"frequency_cm-1": 89, "symmetry": "Au", "relative_intensity": null, "raman_active": false, "kinetic_energy": "Bi 84%"}, {"frequency_cm-1": 89, "symmetry": "B1u (∥ c)", "relative_intensity": 1, "raman_active": false, "kinetic_energy": "Bi 78%, Br 16%"}, {"frequency_cm-1": 90, "symmetry": "B3u (∥ a)", "relative_intensity": 11, "raman_active": false, "kinetic_energy": "O 61%, Bi 38%"}, {"frequency_cm-1": 91, "symmetry": "Au", "relative_intensity": null, "raman_active": false, "kinetic_energy": "Bi 62%, Br 31%"}, {"frequency_cm-1": 93, "symmetry": "Ag", "relative_intensity": null, "raman_active": true, "kinetic_energy": "Bi 90%"}, {"frequency_cm-1": 93, "symmetry": "B1g", "relative_intensity": null, "raman_active": true, "kinetic_energy": "Bi 78%"}, {"frequency_cm-1": 100, "symmetry": "B2u (∥ b)", "relative_intensity": 5, "raman_active": false, "kinetic_energy": "Br 40%, Bi 33%, O 27%"}, {"frequency_cm-1": 101, "symmetry": "B2g", "relative_intensity": null, "raman_active": true, "kinetic_energy": "Bi 93%"}, {"frequency_cm-1": 101, "symmetry": "B3g", "relative_intensity": null, "raman_active": true, "kinetic_energy": "Bi 91%"}, {"frequency_cm-1": 107, "symmetry": "B3u (∥ a)", "relative_intensity": 0, "raman_active": false, "kinetic_energy": "Bi 88%"}, {"frequency_cm-1": 109, "symmetry": "B2u (∥ b)", "relative_intensity": 0, "raman_active": false, "kinetic_energy": "Bi 69%, O 17%"}, {"frequency_cm-1": 117, "symmetry": "B1g", "relative_intensity": null, "raman_active": true, "kinetic_energy": "Br 74%, Bi 24%"}, {"frequency_cm-1": 122, "symmetry": "Au", "relative_intensity": null, "raman_active": false, "kinetic_energy": "Bi 91%"}, {"frequency_cm-1": 123, "symmetry": "B1u (∥ c)", "relative_intensity": 0, "raman_active": false, "kinetic_energy": "Bi 89%"}, {"frequency_cm-1": 142, "symmetry": "Ag", "relative_intensity": null, "raman_active": true, "kinetic_energy": "O 61%, Bi 39%"}, {"frequency_cm-1": 144, "symmetry": "B1g", "relative_intensity": null, "raman_active": true, "kinetic_energy": "O 61%, Bi 33%"}, {"frequency_cm-1": 144, "symmetry": "B3g", "relative_intensity": null, "raman_active": true, "kinetic_energy": "Bi 94%"}, {"frequency_cm-1": 145, "symmetry": "B2g", "relative_intensity": null, "raman_active": true, "kinetic_energy": "Bi 92%"}, {"frequency_cm-1": 161, "symmetry": "Ag", "relative_intensity": null, "raman_active": true, "kinetic_energy": "Bi 68%, O 32%"}, {"frequency_cm-1": 161, "symmetry": "B1g", "relative_intensity": null, "raman_active": true, "kinetic_energy": "Bi 69%, O 31%"}, {"frequency_cm-1": 166, "symmetry": "B3u (∥ a)", "relative_intensity": 3, "raman_active": false, "kinetic_energy": "O 63%, Bi 37%"}, {"frequency_cm-1": 166, "symmetry": "B2u (∥ b)", "relative_intensity": 0, "raman_active": false, "kinetic_energy": "O 64%, Bi 36%"}, {"frequency_cm-1": 167, "symmetry": "B2g", "relative_intensity": null, "raman_active": true, "kinetic_energy": "O 77%, Bi 22%"}, {"frequency_cm-1": 168, "symmetry": "B3g", "relative_intensity": null, "raman_active": true, "kinetic_energy": "O 77%, Bi 23%"}, {"frequency_cm-1": 206, "symmetry": "B2u (∥ b)", "relative_intensity": 1, "raman_active": false, "kinetic_energy": "O 54%, Bi 45%"}, {"frequency_cm-1": 208, "symmetry": "B3u (∥ a)", "relative_intensity": 2, "raman_active": false, "kinetic_energy": "O 55%, Bi 45%"}, {"frequency_cm-1": 209, "symmetry": "B1g", "relative_intensity": null, "raman_active": true, "kinetic_energy": "O 95%"}, {"frequency_cm-1": 209, "symmetry": "Ag", "relative_intensity": null, "raman_active": true, "kinetic_energy": "O 95%"}, {"frequency_cm-1": 216, "symmetry": "B1u (∥ c)", "relative_intensity": 44, "raman_active": false, "kinetic_energy": "O 87%"}, {"frequency_cm-1": 219, "symmetry": "Au", "relative_intensity": null, "raman_active": false, "kinetic_energy": "O 88%"}, {"frequency_cm-1": 260, "symmetry": "B1u (∥ c)", "relative_intensity": 2, "raman_active": false, "kinetic_energy": "O 96%"}, {"frequency_cm-1": 262, "symmetry": "Au", "relative_intensity": null, "raman_active": false, "kinetic_energy": "O 96%"}, {"frequency_cm-1": 266, "symmetry": "B2g", "relative_intensity": null, "raman_active": true, "kinetic_energy": "O 94%"}, {"frequency_cm-1": 268, "symmetry": "B2u (∥ b)", "relative_intensity": 4, "raman_active": false, "kinetic_energy": "O 93%", "motion": "stretches Bi–O"}, {"frequency_cm-1": 270, "symmetry": "B3g", "relative_intensity": null, "raman_active": true, "kinetic_energy": "O 95%"}, {"frequency_cm-1": 272, "symmetry": "B3u (∥ a)", "relative_intensity": 91, "raman_active": false, "kinetic_energy": "O 93%", "motion": "stretches Bi–O"}, {"frequency_cm-1": 341, "symmetry": "B2g", "relative_intensity": null, "raman_active": true, "kinetic_energy": "O 96%", "motion": "stretches Bi–O"}, {"frequency_cm-1": 342, "symmetry": "B3g", "relative_intensity": null, "raman_active": true, "kinetic_energy": "O 96%", "motion": "stretches Bi–O"}, {"frequency_cm-1": 371, "symmetry": "B1u (∥ c)", "relative_intensity": 14, "raman_active": false, "kinetic_energy": "O 92%"}, {"frequency_cm-1": 371, "symmetry": "Au", "relative_intensity": null, "raman_active": false, "kinetic_energy": "O 92%"}, {"frequency_cm-1": 376, "symmetry": "B1g", "relative_intensity": null, "raman_active": true, "kinetic_energy": "O 96%", "motion": "stretches Bi–O"}, {"frequency_cm-1": 376, "symmetry": "Ag", "relative_intensity": null, "raman_active": true, "kinetic_energy": "O 96%", "motion": "stretches Bi–O"}, {"frequency_cm-1": 383, "symmetry": "B2g", "relative_intensity": null, "raman_active": true, "kinetic_energy": "O 93%", "motion": "stretches Bi–O"}, {"frequency_cm-1": 384, "symmetry": "B3g", "relative_intensity": null, "raman_active": true, "kinetic_energy": "O 93%", "motion": "stretches Bi–O"}, {"frequency_cm-1": 391, "symmetry": "B2u (∥ b)", "relative_intensity": 28, "raman_active": false, "kinetic_energy": "O 89%", "motion": "stretches Bi–O"}, {"frequency_cm-1": 395, "symmetry": "B1g", "relative_intensity": null, "raman_active": true, "kinetic_energy": "O 91%", "motion": "stretches Bi–O"}, {"frequency_cm-1": 395, "symmetry": "Ag", "relative_intensity": null, "raman_active": true, "kinetic_energy": "O 91%", "motion": "stretches Bi–O"}, {"frequency_cm-1": 406, "symmetry": "B3u (∥ a)", "relative_intensity": 14, "raman_active": false, "kinetic_energy": "O 91%", "motion": "stretches Bi–O"}, {"frequency_cm-1": 448, "symmetry": "B1u (∥ c)", "relative_intensity": 18, "raman_active": false, "kinetic_energy": "O 97%", "motion": "stretches Bi–O"}, {"frequency_cm-1": 451, "symmetry": "Au", "relative_intensity": null, "raman_active": false, "kinetic_energy": "O 97%", "motion": "stretches Bi–O"}, {"frequency_cm-1": 489, "symmetry": "B2u (∥ b)", "relative_intensity": 36, "raman_active": false, "kinetic_energy": "O 96%", "motion": "stretches Bi–O"}, {"frequency_cm-1": 501, "symmetry": "B3u (∥ a)", "relative_intensity": 89, "raman_active": false, "kinetic_energy": "O 97%", "motion": "stretches Bi–O"}, {"frequency_cm-1": 501, "symmetry": "Ag", "relative_intensity": null, "raman_active": true, "kinetic_energy": "O 97%", "motion": "stretches Bi–O"}, {"frequency_cm-1": 501, "symmetry": "B1g", "relative_intensity": null, "raman_active": true, "kinetic_energy": "O 97%", "motion": "stretches Bi–O"}, {"frequency_cm-1": 526, "symmetry": "B2g", "relative_intensity": null, "raman_active": true, "kinetic_energy": "O 97%", "motion": "stretches Bi–O"}, {"frequency_cm-1": 527, "symmetry": "B1u (∥ c)", "relative_intensity": 100, "raman_active": false, "kinetic_energy": "O 97%", "motion": "stretches Bi–O"}, {"frequency_cm-1": 527, "symmetry": "Au", "relative_intensity": null, "raman_active": false, "kinetic_energy": "O 97%", "motion": "stretches Bi–O"}, {"frequency_cm-1": 527, "symmetry": "B3g", "relative_intensity": null, "raman_active": true, "kinetic_energy": "O 97%", "motion": "stretches Bi–O"}, {"frequency_cm-1": 540, "symmetry": "B2u (∥ b)", "relative_intensity": 79, "raman_active": false, "kinetic_energy": "O 97%", "motion": "stretches Bi–O"}, {"frequency_cm-1": 617, "symmetry": "B3u (∥ a)", "relative_intensity": 0, "raman_active": false, "kinetic_energy": "O 94%", "motion": "stretches Bi–O"}, {"frequency_cm-1": 622, "symmetry": "B1u (∥ c)", "relative_intensity": 2, "raman_active": false, "kinetic_energy": "O 97%", "motion": "stretches Bi–O"}, {"frequency_cm-1": 632, "symmetry": "Au", "relative_intensity": null, "raman_active": false, "kinetic_energy": "O 97%", "motion": "stretches Bi–O"}, {"frequency_cm-1": 632, "symmetry": "B1g", "relative_intensity": null, "raman_active": true, "kinetic_energy": "O 97%", "motion": "stretches Bi–O"}, {"frequency_cm-1": 632, "symmetry": "Ag", "relative_intensity": null, "raman_active": true, "kinetic_energy": "O 97%", "motion": "stretches Bi–O"}, {"frequency_cm-1": 635, "symmetry": "B2g", "relative_intensity": null, "raman_active": true, "kinetic_energy": "O 98%", "motion": "stretches Bi–O"}, {"frequency_cm-1": 643, "symmetry": "B3g", "relative_intensity": null, "raman_active": true, "kinetic_energy": "O 97%", "motion": "stretches Bi–O"}]}, "structure": {"cell": {"a": 5.755, "b": 19.218, "c": 5.743}, "sites": [["Bi", "4c", 0.25, 0, 0.2012], ["Bi", "8e", 0.1979, 0.1412, 0.7039], ["O", "8e", 0.0222, 0.59, 0.961], ["O", "8e", 0.0769, 0.0629, 0.9306], ["Br", "4d", 0.2203, 0.25, 0.25]], "relaxed_in": "r²SCAN", "starting_structure": "a measured one from the Crystallography Open Database"}, "ground_state": {"method": "r²SCAN", "program": "dft", "energy_above_hull_meV_per_atom": 4, "magnetic_order": "none"}, "notes_on_the_results": {"notes": ["The second strongest line, at 272 cm⁻¹, is 91% as strong as the strongest, so a small error could make them change places.", "The Born charges, as means over directions and each element's atoms, are 4.10 for Bi, −2.61 for O and −1.87 for Br. A line's dipole needn't follow from the mean Born charges, since their principal values run from 3.26 to 4.95 for Bi, from −4.29 to −1.04 for O and from −2.46 to −1.38 for Br.", "The lowest vibration at Γ, at 17 cm⁻¹, is too near zero to tell whether the crystal would distort.", "The remaining notes are on the crystal's structure and ground state.", "The ground state's band edges weren't searched for again with spin–orbit coupling, so its gap with that may be too wide.", "Without spin–orbit coupling, a wide gap in r²SCAN of an oxide of Bi is typically within about 10% of the measured edge of absorption."]}, "run_times": {"this_property": ["r²SCAN DFPT Γ-point phonons, permittivity and Born charges with their ground state (32 atoms, 16 k-points, further k-points of its own for the field's response): 2.7 min on 16 vCPUs (AMD EPYC).", "r²SCAN DFPT Γ-point phonons with their ground state (32 atoms, 80 k-points): 4.3 min on 16 vCPUs (AMD EPYC).", "Together these used 1.8 vCPU-hours."]}}